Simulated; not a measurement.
{"formula": "CaMg2As2", "space_group": "P-3m1", "property": "self-trapping of a carrier as a small polaron", "of": {"carrier": "hole"}, "method": {"name": "r²SCAN supercell at one k-point, searched from several distortions in PBEsol, with the carrier's self-interaction avoided by taking its energy from an orbital of the distorted, neutral cell and its forces from a run with a twentieth of it", "program": "VASP 6.6.1, with our DFT code for the permittivities", "known_error": "In 34 cases in oxides and halides, of which only three were free holes, it agreed with measurement on whether a carrier traps itself."}, "notes": ["A starting distortion around a single atom was calculated for As, and for no other element.", "The remaining notes are on the crystal's structure and ground state.", "The gap in r²SCAN is typically 20 to 30% too narrow, by our tests."], "structure": {"cell": {"a": 4.347, "c": 7.117}, "sites": [["Ca", "1a", 0, 0, 0], ["Mg", "2d", "1/3", "2/3", 0.3662], ["As", "2d", "1/3", "2/3", 0.7492]], "relaxed_in": "r²SCAN", "starting_structure": "a measured one from the Crystallography Open Database"}, "values": {"trapping_energy_eV": 0.0}, "ground_state": {"method": "r²SCAN", "program": "our DFT code", "energy_above_hull_meV_per_atom": 0, "magnetic_order": "none"}, "notes_on_the_results": {"notes": ["The supercell has 50 atoms, and its images lie 10.4 Å apart. In that cell, at one mean-value k-point, away from Γ, VASP relaxed one starting distortion with PBEsol, in which it never bound the hole, and then that one with r²SCAN. In r²SCAN, at that k-point, the undistorted cell's highest filled orbital is 92% on As, counting only what lies within spheres about the atoms.", "No self-trapped hole was found. From the likeliest starting structure it spread too far to count as localised in both functionals, even when the forces that it exerts on the atoms were artificially increased. So the trapping energy is given as 0. A large polaron, wider than the cell, isn't ruled out."]}, "run_times": {"this_property": ["Our DFT code, r²SCAN single point (5 atoms, 108 k-points): 4 s on 4 vCPUs (AMD EPYC).", "Our DFT code, r²SCAN DFPT Γ-point phonons, permittivity and Born charges with their ground state (5 atoms, 144 k-points, 405-point k-mesh for the density and further k-points of its own for the field's response): 19 s on 16 vCPUs (AMD EPYC).", "pydefect, finite-size charge corrections: 2 s on 4 vCPUs (AMD EPYC)."]}}